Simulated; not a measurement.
{"formula": "Ti3CPN", "space_group": "P-3m1", "property": "relaxed structure and formation energy", "method": {"name": "r²SCAN", "program": "dft", "known_error": "On compounds other than oxides and halides in our tests, it missed measured formation enthalpies by 0.06 eV per atom and volumes by 1.6% on average. Its competing phases and elements may have used any of our builds. Put on one zero, their energies agreed within 0.13 meV per atom in nine of ten, but about one magnetic run in fifty ended in another state."}, "notes": ["A learned potential took the relaxation's first steps, and DFT finished it. No distortion of lower symmetry was looked for, except any that an order of spins or orbitals brings, so the crystal may be unstable against one.", "The hull is built from a list of measured and predicted phases of these elements, in the same method. Most of those were relaxed by a learned potential and then loosely by DFT, which in a few left the potential's cell as it was.", "In our tests the cohesive energies of 22 transition metals missed by 0.4 eV per atom on average, and a compound carries its elements' errors in proportion.", "The states at the Fermi level are averaged over about 0.1 eV.", "A label such as Ti1 counts that element's sites, in the structure's order.", "Our list of phases has no other structure of this formula, so none was compared."], "values": {"formation_energy_eV_per_atom": -1.377, "energy_above_hull_meV_per_atom": 65, "cohesive_energy_eV_per_atom": 6.35, "band_gap_eV": 0.0, "states_at_fermi_level_per_eV_per_atom": 0.22, "unenhanced_sommerfeld_coefficient_mJ_per_K2_per_mol_of_atoms": 0.53, "density_g_per_cm3": 4.84, "volume_Å3_per_atom": 11.48, "magnetic_order": "none", "dimensions_of_bonding": 3, "is_polar": false, "nearest_neighbours_Å": {"Ti–N": 2.1, "Ti–C": 2.12, "Ti–P": 2.49}, "neighbours": {"Ti1": "6 N at 2.17 Å and 12 Ti (6 at 2.91 and 6 at 3.13 Å) [TiN₆ octahedron]", "Ti2": "6 C at 2.21 Å and 12 Ti (6 at 2.98 and 6 at 3.13 Å) [TiC₆ octahedron]", "Ti3": "3 N at 2.10 Å, 3 P at 2.49 Å and 10 Ti (3 at 2.91, 6 at 3.13 and 1 at 3.46 Å) [TiN₃P₃ octahedron, angles 78 to 96°]", "Ti4": "3 C at 2.12 Å, 3 P at 2.52 Å and 10 Ti (3 at 2.98, 6 at 3.13 and 1 at 3.46 Å) [TiC₃P₃ octahedron, angles 77 to 95°]", "C": "6 Ti (3 at 2.12 and 3 at 2.21 Å)", "P": "6 Ti (3 at 2.49 and 3 at 2.52 Å)", "N": "6 Ti (3 at 2.10 and 3 at 2.17 Å)"}, "lowest_mixture_of_other_formulas": [{"formula": "Ti2CN", "space_group": "I4_1/amd", "share_of_atoms": 0.667, "formation_energy_eV_per_atom": -1.506, "structure_is_from": "our own calculations"}, {"formula": "TiP", "space_group": "P6_3/mmc", "share_of_atoms": 0.333, "formation_energy_eV_per_atom": -1.314, "structure_is_from": "the Materials Project"}], "energy_above_that_mixture_meV_per_atom": 65}, "structure": {"cell": {"a": 3.13, "c": 16.238}, "sites": [["Ti", "1a", 0, 0, 0], ["Ti", "1b", 0, 0, 0.5], ["Ti", "2d", "1/3", "2/3", 0.1407], ["Ti", "2d", "1/3", "2/3", 0.354], ["C", "2d", "1/3", "2/3", 0.5779], ["P", "2c", 0, 0, 0.2459], ["N", "2d", "1/3", "2/3", 0.9256]], "relaxed_in": "r²SCAN", "before_relaxation": {"source": "a calculated one from the Open Quantum Materials Database", "space_group": "P-3m1", "cell": {"a": 3.127, "c": 16.294}, "sites": [["Ti", "1a", 0, 0, 0], ["Ti", "1b", 0, 0, 0.5], ["Ti", "2d", "1/3", "2/3", 0.141], ["Ti", "2d", "1/3", "2/3", 0.3545], ["C", "2d", "1/3", "2/3", 0.5772], ["P", "2c", 0, 0, 0.2466], ["N", "2d", "1/3", "2/3", 0.9257]]}}, "notes_on_the_results": {"notes": ["Through its 0 to 6 C, 0 to 3 P and 0 to 6 N, each Ti shares a face with 0 to 1 Ti, edges with 9 to 12 Ti, and corners with 6 to 9 Ti (Ti–N/C/P–Ti 138 to 177°).", "The formation energy is relative to ω-Ti (lower in r²SCAN than its usual form), graphite, black P (measured enthalpies usually start from red P or else from white P, which lies higher) and N₂ molecules.", "No lower state came from starting with parallel or opposed spins.", "Its electrons could fill whole bands, but these overlap the next by at least 0.71 eV."]}, "run_times": {"relaxation_and_ground_state": ["The learned potential PET-MAD, first guess at the structure, which DFT may not use (12 atoms): 13 s on 4 vCPUs (AMD EPYC).", "r²SCAN single point, 8 runs (12 atoms): from 9 s (288 k-points, light settings) to 19 s (288 k-points, spin-polarised, light settings) on 4 vCPUs (AMD EPYC), summing to 2.0 min.", "r²SCAN single point, 3 runs (24 atoms, 144 k-points, spin-polarised, light settings): 10 to 21 s each on 16 vCPUs (AMD EPYC), summing to 49 s.", "r²SCAN relaxation (12 atoms, 288 k-points, 6 steps): 11 s on 16 vCPUs (AMD EPYC).", "r²SCAN single point with band energies, 2 runs (12 atoms, 441 k-points): 8 s (bands at 192 k-points) and 22 s (bands at 687 k-points) on 16 vCPUs (AMD EPYC).", "r²SCAN single point with band energies, 2 runs (12 atoms, 441 k-points): 13 s (bands at 25 k-points) and 14 s (bands at 21 k-points) on 4 vCPUs (AMD EPYC).", "Together these used 35 vCPU-minutes."]}}